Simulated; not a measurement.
{"formula": "AuF", "space_group": "I4_1/amd", "property": "Bader charges", "method": {"name": "r²SCAN, with Bader's analysis of the density", "program": "our DFT code", "known_error": "In our tests on over 100 crystals, our DFT code's and VASP's mean charges of an element differed by 0.01 e in the median, and by about 0.3 e at most, in perchlorates, where our DFT code's match a calculation with all the electrons."}, "notes": ["A Bader charge is not an oxidation state: in a salt it's usually smaller, and in an alloy it also counts how the atoms share the space.", "Our own script averages the atoms' charges, and gives any maximum of the density on a bond between two like atoms of a non-metal or metalloid to those atoms.", "The values leave out spin–orbit coupling.", "The remaining notes are on the crystal's structure and ground state.", "With spin–orbit coupling a gap in r²SCAN is usually too narrow, so it needn't be nearer the real one than the gap without."], "caution": "The crystal's structure or ground state is in some doubt; see the notes after the results.", "values": {"mean_charges_e": {"Au": 0.57, "F": -0.57}, "mean_basin_volumes_Å3": {"Au": 22.9, "F": 15.8}}, "structure": {"origin_choice": 2, "cell": {"a": 6.539, "c": 7.237}, "sites": [["Au", "8c", 0, 0, 0], ["F", "8e", 0, 0.25, 0.1745]], "relaxed_in": "r²SCAN", "starting_structure": "a calculated one from the Open Quantum Materials Database"}, "ground_state": {"method": "r²SCAN", "program": "our DFT code", "energy_above_hull_meV_per_atom": 164, "magnetic_order": "none"}, "notes_on_the_results": {"notes": ["The remaining notes are on the crystal's structure and ground state.", "Another structure of this formula, one from OQMD in space group Pnma, lies 134 meV per atom below the crystal.", "In our tests on compounds of Rh, Ir, Pd, Pt or Au with oxygen or a halogen, so narrow a gap in r²SCAN was typically 45 to 65% narrower than HSE06's, which may itself be too wide."]}, "run_times": {"this_property": ["Our DFT code, r²SCAN single point with Bader charges (8 atoms, 256 k-points): 16 s on 4 vCPUs (Intel Xeon)."]}}